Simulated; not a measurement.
{"formula": "Sc3Rh4", "space_group": "R-3", "property": "orbital make-up of the electronic states", "method": {"name": "r²SCAN, with Löwdin's projections of the states", "program": "our DFT code", "known_error": "In our tests on 61 crystals, our DFT code and VASP agreed within 0.05 eV on a centre and 1 point on a share nine times in ten, but another choice of orbitals often changes a share by 10 to 60% of itself, and typically moves a centre by 0.1 eV, or by 0.3 for an early metal's d and 0.7 for a metal's p."}, "notes": ["Our DFT code projects the states on free atoms' orbitals, made orthogonal by Löwdin's method, and our own script averages over energy, so counts and shares are approximate.", "A shell's centre is the mean energy of the middle 80% of its filled states, over all its element's atoms, and its marks are the means around their 10% and 90% points. Its count includes its share of the bonds, so a formally empty shell has one too.", "Energies are from the Fermi level, and states are counted down to −12 eV, or −17 for Sc 3d. A shell may have gaps between its marks, so its centre is a mean and needn't be a level. Weight in a distant band can pull a mark far out, and the centre too.", "Densities of states are of both spins, and are converged to about 5%, except beside narrow peaks and in dips. Those at the Fermi level are averaged over about 0.1 eV, so beside a steep edge they take in its tail.", "The rest of the states lies in shells that aren't named, such as most elements' outer s, or in no orbital, as between the atoms. Most metals' empty p shells aren't projected on, so their neighbours' counts and shares take in part of that weight.", "The d shell of Sc is wide enough to take in part of the neighbours' states, so its weight in the filled states and at the Fermi level can be too high."], "structure": {"cell": {"a": 11.866, "c": 5.518}, "sites": [["Sc", "18f", 0.0432, 0.2254, 0.193], ["Rh", "3a", 0, 0, 0], ["Rh", "3b", 0, 0, 0.5], ["Rh", "18f", 0.0482, 0.2451, 0.676]], "relaxed_in": "r²SCAN", "starting_structure": "a calculated one from the Alexandria database"}, "values": {"filled_shells": {"Sc 3d": {"electrons_per_atom": 1.8, "centre_eV": -2.55, "lower_mark_eV": -4.1, "upper_mark_eV": -0.7}, "Rh 4d": {"electrons_per_atom": 8.4, "centre_eV": -2.51, "lower_mark_eV": -3.9, "upper_mark_eV": -0.8}}, "states_at_the_fermi_level_per_eV_per_atom": 0.56, "mean_states_per_eV_per_atom_in_ranges_from_the_fermi_level": {"−1.5 to 0 eV": 0.85, "−0.3 to 0 eV": 0.75, "0 to 0.3 eV": 0.38, "0 to 1.5 eV": 0.52}, "shares_at_the_fermi_level_percent": {"Rh 4d": 68, "Sc 3d": 17, "the rest": 14}, "states_at_the_fermi_level_per_eV_per_atom_of_its_element": {"Sc 3d": 0.23, "Rh 4d": 0.67}}, "ground_state": {"method": "r²SCAN", "program": "our DFT code", "energy_above_hull_meV_per_atom": 24, "magnetic_order": "none"}, "notes_on_the_results": {"notes": ["Within 1.5 eV of the Fermi level the density of states, per eV and atom and averaged over about 0.1 eV, is highest (1.28) at the lower end of that range. Within 1.5 eV of the Fermi level it is lowest (0.28) at +0.30 eV."]}, "run_times": {"this_property": ["Our DFT code, r²SCAN single point with density of states (14 atoms, 7×7×7 k-mesh, 14×14×14 k-mesh for the density of states): 61 s on 16 vCPUs (AMD EPYC)."]}}